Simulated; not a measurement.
{"formula": "MgCdO2", "space_group": "R-3m", "property": "self-trapping of a carrier as a small polaron", "of": {"carrier": "hole"}, "method": {"name": "r²SCAN supercell at one k-point, searched from several distortions in PBEsol, with the carrier's self-interaction avoided by taking its energy from an orbital of the distorted, neutral cell and its forces from a run with a twentieth of it, and corrected for the cell's size", "program": "VASP 6.6.1, with our DFT code for the permittivities, and pydefect 0.10.1 for the correction", "known_error": "In 34 cases in oxides and halides, of which only three were free holes, it agreed with measurement on whether a carrier traps itself."}, "notes": ["The supercell has 72 atoms, and its images lie 9.5 Å apart. In that cell, at one mean-value k-point, away from Γ, VASP relaxed three starting distortions with PBEsol, and then with r²SCAN the two lowest that stayed localised. In r²SCAN, at that k-point, the undistorted cell's highest filled orbital is 82% on O and 16% on Cd, counting only what lies within spheres about the atoms. The hole's level is the energy of the highest filled orbital of the distorted, neutral cell.", "The remaining notes are on the crystal's structure and ground state.", "The gap of an oxide of Zn, Cd, In or tetravalent Sn in r²SCAN is often half the real one."], "caution": "Some of these results are doubtful; see the notes after them.", "structure": {"cell": {"a": 3.139, "c": 15.717}, "sites": [["Mg", "3a", 0, 0, 0], ["Cd", "3b", 0, 0, 0.5], ["O", "6c", 0, 0, 0.2604]], "relaxed_in": "r²SCAN", "starting_structure": "a calculated one from the Open Quantum Materials Database"}, "values": {"trapping_energy_eV": null}, "ground_state": {"method": "r²SCAN", "program": "our DFT code", "energy_above_hull_meV_per_atom": 59, "magnetic_order": "none"}, "notes_on_the_results": {"notes": ["The numbers below aren't settled, and the hole may not be trapped at all, since it is spread over many atoms, and bound only by the correction for the cell's size.", "The hole traps itself, and gains 0.25 eV over a free one at the valence-band top. Its level lies 0.81 eV above that edge, and the distortion costs 0.56 eV of that. But here the hole lies on a row of O atoms, 4.54 to 5.42 Å apart, that runs right through the supercell and its images, though the correction for the cell's size takes it for a point charge. So its shape and its level's depth can't be trusted, and its gain is probably too large. In Ca₃SrO₄, the one oxide whose holes we tested for this, in PBEsol, larger cells lowered the gain by up to 0.1 eV.", "15% of its orbital is on one O, with 43% in all on three more O and 13% on one Cd, up to 4.5 Å away. The first O's 3 bonds to Mg, of 2.14 Å, change by between −0.01 and +0.10 Å, and its 3 bonds to Cd, of 2.34 Å, change by between −0.06 and +0.04 Å.", "These energies already include pydefect's correction for the cell's small size, mostly for the ions' polarisation beyond it. It lowers the hole's energy by 0.33 eV and deepens its level by 0.65 eV, but those parts depend on the supercell, and only the totals belong to the crystal. The correction uses a high-frequency permittivity of 4.1 to 4.3 by axis, and a static permittivity of 13.5 to 14.9 by axis.", "Other starting structures left the hole on a row of O atoms, 4.47 to 5.48 Å apart, that runs right through the supercell and its images, 0.01 eV higher (too little to tell which is truly lower). The valence-band top is mixed with Cd's 4d levels, which r²SCAN puts too high. That favours a free hole, so the trapping energy may be too low.", "Hopping barrier: not settled, since at a hop's midpoint the carrier spreads too far for this cell to show whether it is still bound."]}, "run_times": {"this_property": ["Our DFT code, r²SCAN single point (4 atoms, 256 k-points): 2 s on 4 vCPUs (Intel Xeon 6975P-C).", "Our DFT code, r²SCAN DFPT Γ-point phonons, permittivity and Born charges with their ground state (4 atoms, 432 k-points, further k-points of its own for the field's response): 20 s on 4 vCPUs (Intel Xeon 6975P-C).", "pydefect, finite-size charge corrections, 13 runs: 3 to 7 s each on 4 vCPUs, summing to 55 s."]}}